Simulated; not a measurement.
{"formula": "K3NaP2O6F2", "space_group": "P-3m1", "property": "large polarons", "method": {"name": "r²SCAN, by Fröhlich's model and Feynman's solution of it, from the band masses, the Born charges and the vibrations at Γ", "program": "dft", "known_error": "In our tests on six simple semiconductors and halides, the electrons' coupling lay within 20% of the value that follows from measurements in five (listed by Devreese, arXiv:cond-mat/0004497) and was half of it in CuCl (whose measured phonon we took from memory), and holes, edges of d or f bands and compounds of Pb, Bi or Po weren't tested."}, "notes": ["Masses are in electron masses, at the polar phonons' energy from each band edge, and α is the Fröhlich coupling. The model leaves out short-range forces, which can trap a carrier whatever its α.", "The remaining notes are on the crystal's structure and ground state.", "The gap in r²SCAN is typically 20 to 30% too narrow, by our tests."], "caution": "Some of these results are doubtful; see the notes after them.", "structure": {"cell": {"a": 5.73, "c": 7.351}, "sites": [["K", "1a", 0, 0, 0], ["K", "2d", "1/3", "2/3", 0.3317], ["Na", "1b", 0, 0, 0.5], ["P", "2d", "1/3", "2/3", 0.7554], ["O", "6i", 0.1857, 0.8143, 0.7062], ["F", "2d", "1/3", "2/3", 0.9771]], "relaxed_in": "r²SCAN", "starting_structure": "a measured one from the Crystallography Open Database"}, "values": {"electron_frohlich_coupling": 4.02, "electron_polaron_binding_meV": 172, "electron_polaron_mass_m_e": 1.4, "hole_frohlich_coupling": 10.3, "hole_polaron_binding_meV": null, "hole_polaron_mass_m_e": null, "mean_longitudinal_polar_phonon_meV": 40}, "ground_state": {"method": "r²SCAN", "program": "dft", "energy_above_hull_meV_per_atom": 0, "magnetic_order": "none"}, "notes_on_the_results": {"notes": ["ε∞ is 2.19 and ε₀ is 5.81, and 1/ε∞ − 1/ε₀, as a mean over directions, is 0.285. The longitudinal polar modes that screen most lie between 21 and 148 meV. One mean stands for them only roughly.", "Electrons, at Γ: the conductivity mass is 0.53, and α uses ⟨√m⟩² = 0.53. Summed over the polar modes, α is 4.02, and with a mean phonon of 40 meV the length √(ħ/2mω) is 13.3 Å. The polaron is bound by 172 meV, and its mass is 1.4.", "Holes, at Γ: the conductivity mass is 2.8, and α uses ⟨√m⟩² = 3.6. Summed over the polar modes, α is 10.28, and with a mean phonon of 41 meV the length √(ħ/2mω) is 5.1 Å. The polaron is bound by 581 meV, and its mass is 1600. With the band's anisotropy, the coupling is taken to add to the polaron's mass as α = 13.97 would in a round band. By direction and band, the masses run from about 1.9 to 29 or more, so one mass stands for them only roughly. The polaron's binding and mass count as no value, since so strongly coupled a carrier may well trap itself and hop, which a large polaron's model doesn't describe."]}, "run_times": {"this_property": ["r²SCAN DFPT Γ-point phonons, permittivity and Born charges with their ground state (14 atoms, 48 k-points, further k-points of its own for the field's response): 17 s on 16 vCPUs (AMD EPYC).", "r²SCAN single point with band energies (14 atoms, 48 k-points, bands at 56 k-points): 10 s on 4 vCPUs (AMD EPYC).", "Together these used 5.2 vCPU-minutes."]}}